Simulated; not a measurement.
{"formula": "Tl2NbCl6", "space_group": "I4/mmm", "property": "relaxed structure and formation energy", "method": {"name": "r²SCAN+rVV10", "program": "our DFT code"}, "notes": ["A learned potential took the relaxation's first steps, and DFT finished it. No distortion of lower symmetry was looked for, except any that an order of spins or orbitals brings, so the crystal may be unstable against one.", "The values with spin–orbit coupling rest on a further run, with no atom moved and the spins started along c. All the others leave it out. In our tests on six compounds, our DFT code and VASP differed by 0.01 eV per atom on average in the coupling's effect on the formation energy.", "The hull is built from a list of measured and predicted phases of these elements, in the same method. Most of those were relaxed by a learned potential and then loosely by DFT, which in a few left the potential's cell as it was.", "In our tests the cohesive energies of 22 transition metals missed by 0.4 eV per atom on average, and a compound carries its elements' errors in proportion.", "Without spin–orbit coupling, which lowers free atoms of Tl, Pb, Bi and Po, the cohesive energy is too high.", "A label such as Cl1 counts that element's sites, in the structure's order.", "The formation energy is relative to hcp Tl, bcc Nb and Cl₂ molecules.", "Its gap is called direct or indirect in the zone of the magnetic cell, which is twice as large as the crystal's primitive cell and folds its bands.", "Without a U, the gap in r²SCAN+rVV10 of a compound with moments on an open d shell can be several times too narrow.", "r²SCAN+rVV10 can choose the wrong magnetic order, or give one to a crystal that really has none."], "values": {"formation_energy_eV_per_atom": -1.486, "energy_above_hull_meV_per_atom": 0, "cohesive_energy_eV_per_atom": 3.64, "band_gap_eV": 0.29, "gap_is_direct": false, "least_direct_gap_eV": 0.45, "density_g_per_cm3": 4.99, "volume_Å3_per_atom": 26.4, "magnetic_order": "antiferromagnetic", "kind_of_order_is_decided_in_this_method": true, "net_moment_μB_per_formula_unit": 0.0, "formation_energy_with_spin_orbit_eV_per_atom": -1.443, "band_gap_with_spin_orbit_eV": 0.27, "dimensions_of_bonding": 3, "is_polar": false, "nearest_neighbours_Å": {"Nb–Cl": 2.37, "Tl–Cl": 3.43}, "neighbours": {"Tl": "12 Cl (8 at 3.43 and 4 at 3.58 Å) [TlCl₁₂ cuboctahedron]", "Nb": "6 Cl (2 at 2.37 and 4 at 2.44 Å) [NbCl₆ octahedron]", "Cl1": "1 Nb at 2.37 Å and 4 Tl at 3.58 Å", "Cl2": "1 Nb at 2.44 Å and 4 Tl at 3.43 Å"}, "lowest_mixture_of_other_formulas": [{"formula": "TlNbCl6", "space_group": "C2/c", "share_of_atoms": 0.508, "formation_energy_eV_per_atom": -1.532, "structure_is_from": "the Materials Project"}, {"formula": "TlCl", "space_group": "Pm-3m", "share_of_atoms": 0.318, "formation_energy_eV_per_atom": -1.214, "structure_is_from": "the Materials Project"}, {"formula": "Nb3Cl8", "space_group": "P-3m1", "share_of_atoms": 0.175, "formation_energy_eV_per_atom": -1.655, "structure_is_from": "the Materials Project"}], "energy_above_that_mixture_meV_per_atom": -34}, "structure": {"cell": {"a": 7.169, "c": 9.247}, "sites": [["Tl", "4d", 0, 0.5, 0.25], ["Nb", "2a", 0, 0, 0], ["Cl", "4e", 0, 0, 0.256], ["Cl", "8h", 0.2407, 0.2407, 0]], "relaxed_in": "r²SCAN+rVV10", "before_relaxation": {"source": "a calculated one, made by putting other elements into a structure from the Materials Project or the Crystallography Open Database and relaxing it with the learned potential PET-OMat", "space_group": "Fm-3m", "cell": {"a": 10.179}, "sites": [["Tl", "8c", 0.25, 0.25, 0.25], ["Nb", "4a", 0, 0, 0], ["Cl", "24e", 0.239, 0, 0]]}}, "notes_on_the_results": {"notes": ["The crystal's relaxation began in space group Fm-3m with 9 atoms in the primitive cell, and didn't keep that symmetry.", "Through its 12 Cl, Tl shares faces with 6 Tl and 4 Nb, and corners with 12 Tl. Through its 6 Cl, Nb shares faces with 8 Tl.", "No other structure of this formula was found to lie lower.", "Spin–orbit coupling changes the gap by at most a third, and on average narrows the direct gaps by under a third of the least one, so the bands are taken not to be inverted by it."], "on_the_method": {"known_error": "On compounds with a large volume per atom in our tests, it missed measured formation enthalpies by 0.06 eV per atom and volumes by 1.7% on average. Its competing phases and elements may have used any of our builds. Put on one zero, their energies agreed within 0.13 meV per atom in nine of ten, but about one magnetic run in fifty ended in another state."}}, "run_times": {"relaxation_and_ground_state": ["Our DFT code, r²SCAN+rVV10 single point, 9 runs (9 atoms): from 8 s (5×5×5 k-mesh, light settings) to 15 s (256 k-points, spin-polarised, light settings) on 4 vCPUs (Intel Xeon), summing to 97 s.", "Our DFT code, r²SCAN+rVV10 single point, 4 runs (spin-polarised, light settings): from 5 s (18 atoms, 54 k-points) to 32 s (36 atoms, 64 k-points) on 16 vCPUs, summing to 53 s.", "Our DFT code, r²SCAN+rVV10 relaxation, 10 runs (spin-polarised): from 5 s (9 atoms, 7×7×7 k-mesh, 2 steps) to 2.5 min (36 atoms, 24 k-points, 9 steps) on 16 vCPUs, summing to 5.3 min.", "Our DFT code, r²SCAN+rVV10 single point, 2 runs (9 atoms, 4×4×4 k-mesh, spin-polarised, light settings): 20 to 24 s each on 4 vCPUs (Intel Xeon).", "Our DFT code, r²SCAN+rVV10 single point with band energies, 3 runs (18 atoms, spin-polarised): from 9 s (36 k-points, bands at 11 k-points) to 41 s (128 k-points, bands at 39 k-points) on 16 vCPUs (Intel Xeon), summing to 61 s.", "Our DFT code, r²SCAN+rVV10+SOC single point with band energies, 2 runs (18 atoms, 36 k-points): 17 s (with a search for the band edges over many further k-points) and 25 s (bands at 11 k-points) on 16 vCPUs.", "Together these used 2.3 vCPU-hours."]}}